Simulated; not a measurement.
{"formula": "NiPt", "space_group": "P-1", "property": "band gap", "method": {"name": "HSE06, without phonons or spin–orbit coupling", "program": "dft", "known_error": "In our tests HSE06 closed several narrow gaps, of up to 0.3 eV, and an optical one of 0.75 eV. A zero can also be false where the real crystal has a lower symmetry."}, "notes": ["The remaining notes are on the crystal's structure and ground state.", "r²SCAN can give a metal moments that are too large, or that the real one lacks, and can choose the wrong order."], "caution": "The crystal's structure or ground state is in some doubt; see the notes after the results.", "values": {"band_gap_eV": 0.0}, "measured": ["Measured on Pt0.5Ni0.5 (alloy, disordered fcc, Fm-3m): band gap 0 eV (a metal, no gap)."], "structure": {"cell": {"a": 4.564, "b": 5.328, "c": 7.037, "alpha": 68.3, "beta": 89.5, "gamma": 89.81}, "sites": [["Ni", "2i", 0.1644, 0.0896, 0.3297], ["Ni", "2i", 0.3331, 0.6626, 0.6675], ["Ni", "2i", 0.4992, 0.2539, 0.0025], ["Pt", "1a", 0, 0, 0], ["Pt", "1c", 0, 0.5, 0], ["Pt", "2i", 0.1753, 0.5822, 0.3307], ["Pt", "2i", 0.3384, 0.145, 0.6597]], "relaxed_in": "r²SCAN", "starting_structure": "a calculated one from the Alexandria database"}, "ground_state": {"method": "r²SCAN", "program": "dft", "energy_above_hull_meV_per_atom": 43, "band_gap_eV": 0.0, "band_gap_with_spin_orbit_eV": 0.0, "magnetic_order": "ferromagnetic"}, "notes_on_the_results": {"notes": ["Neither spin has a gap at the Fermi level in HSE06.", "The remaining notes are on the crystal's structure and ground state.", "The crystal lies 43 meV per atom above another structure of this formula, one from the Materials Project in space group P4/mmm."]}, "run_times": {"this_property": ["HSE06 single point with band energies (12 atoms, 120 k-points, bands at 15 k-points, spin-polarised): 3.6 min on 16 vCPUs (AMD EPYC).", "HSE06 single point (12 atoms, 120 k-points, spin-polarised): 5.0 min on 16 vCPUs (AMD EPYC).", "Together these used 2.3 vCPU-hours."]}}